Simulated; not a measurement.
{"formula": "Ba4RhO6", "space_group": "R-3c", "property": "surface energy and band edges", "of": {"face": "(1 1 -2 0)", "termination": "2 Ba, with 2 O at 0.21 Å beneath it as cut"}, "method": {"name": "r²SCAN on a slab, with HSE06 for the band edges that are marked so", "program": "dft", "known_error": "Magnets with a gap are untested, and on ten faces of other crystals ionisation energies were on average 0.8 eV too low in r²SCAN and 0.4 eV off in HSE06, and up to 1.7 and 1.1 too low."}, "notes": ["The slab was started in the crystal's magnetic order, and no other was tried at the face.", "The moments are sizes, for each element's outermost atoms, however deep those lie. Each is within a sphere whose radius is about 0.4 of its atom's shortest bond, so a change in that bond at the face changes the value by that alone.", "The cut breaks 21.3 Ba–O (2.72 to 2.90 Å) bonds per nm², for the two new faces together.", "The slab's atoms weren't shaken in DFT, so any distortion that orders the orbitals at the face may have been missed. In our tests with a U on six faces whose ions have a choice of orbitals, shaking lowered two surface energies, by 12 and 23%.", "The slab is bare and stoichiometric. A learned potential (PET-OMat) chose its cut and starting positions, from which r²SCAN relaxed it, with its middle held. A reconstruction may have been missed.", "The remaining notes are on the crystal's structure and ground state.", "r²SCAN can choose the wrong magnetic order, or give one to a crystal that really has none."], "caution": "The crystal's structure or ground state is in some doubt; see the notes after the results.", "values": {"surface_energy_J_per_m2": 0.68, "ionisation_energy_eV": 2.41, "electron_affinity_eV": 2.19, "ionisation_energy_hse06_eV": 3.21, "electron_affinity_hse06_eV": 1.7, "gap_at_face_eV": 0.22, "tensile_surface_stress_averaged_over_directions_N_per_m": 0.8, "outer_atoms_move_out_from_slab_middle_A": {"Ba": -0.19}, "moment_within_spheres_of_topmost_atoms_μB": {"Rh": 0.49}, "their_moment_within_spheres_in_the_crystal_μB": {"Rh": 0.51}}, "structure": {"cell": {"a": 10.223, "c": 12.652}, "sites": [["Ba", "6a", 0, 0, 0.25], ["Ba", "18e", 0.3691, 0, 0.25], ["Rh", "6b", 0, 0, 0], ["O", "36f", 0.0219, 0.176, 0.4064]], "relaxed_in": "r²SCAN", "starting_structure": "a calculated one from the Alexandria database", "slab": {"atoms": 132, "thickness_A": 30.5, "surface_cell": {"a": 7.29, "b": 10.29, "gamma": 90.4}}}, "ground_state": {"method": "r²SCAN", "program": "dft", "energy_above_hull_meV_per_atom": 0, "magnetic_order": "antiferromagnetic"}, "notes_on_the_results": {"notes": ["The remaining notes are on the crystal's structure and ground state.", "A distortion to a lower symmetry strains the crystal by up to 0.5% and shifts atoms by up to 0.05 Å, which is averaged out in the structure that is given.", "Without a U, the gap in r²SCAN of a compound with moments on an open d shell can be several times too narrow.", "The ground state leaves out spin–orbit coupling, which is strong on Rh, and can change or remove the moments, and with them the order and any gap."]}, "run_times": {"this_property": ["The learned potential PET-OMat, first guess at the structure, which DFT may not use (44 atoms): 7 s on 4 vCPUs (Intel Xeon).", "The learned potential PET-OMat, screening and relaxations of candidate slabs, 5 runs: from 8 s (at most 96 atoms) to 5.0 min (at most 200 atoms, 4 faces) on 16 vCPUs (AMD EPYC), summing to 14 min.", "r²SCAN relaxation in a fixed cell, 9 runs (spin-polarised, cell with vacuum): from 6.9 min (88 atoms, 12 k-points, 7 steps) to 37 min (88 atoms, 9 k-points, 24 steps) on 16 vCPUs (Intel Xeon), summing to 3.0 h.", "r²SCAN relaxation in a fixed cell, 3 runs (spin-polarised, cell with vacuum): from 40 min (132 atoms, 16 k-points, 9 steps) to 56 min (132 atoms, 12 k-points, 12 steps) on 32 vCPUs (Intel Xeon), summing to 2.3 h.", "r²SCAN single point, 18 runs (spin-polarised): from 43 s (44 atoms, 48 k-points) to 30 min (132 atoms, 9 k-points, cell with vacuum) on 16 vCPUs (Intel Xeon), summing to 2.4 h.", "r²SCAN single point, 4 runs (spin-polarised, cell with vacuum): from 17 min (132 atoms, 36 k-points) to 68 min (220 atoms, 24 k-points) on 32 vCPUs, summing to 2.3 h.", "r²SCAN single point with band energies, 5 runs (spin-polarised): from 20 s (44 atoms, 12 k-points, bands at 1 k-point) to 25 min (132 atoms, 12 k-points, bands at 17 k-points, cell with vacuum) on 16 vCPUs (Intel Xeon), summing to 66 min.", "r²SCAN single point with band energies, 2 runs (bands at 14 k-points, spin-polarised, cell with vacuum): 31 min (132 atoms, 36 k-points) and 1.9 h (220 atoms, 24 k-points) on 32 vCPUs (Intel Xeon).", "HSE06 single point with band energies (44 atoms, 12 k-points, bands at 1 k-point, spin-polarised): 1.8 min on 32 vCPUs (Intel Xeon).", "HSE06 single point (88 atoms, 6 k-points, spin-polarised, cell with vacuum): 12 min on 32 vCPUs (Intel Xeon).", "HSE06 single point, 3 runs (88 atoms, 4 k-points, spin-polarised, cell with vacuum): 20 to 24 min each on 16 vCPUs (Intel Xeon), summing to 68 min.", "HSE06 single point, out of memory (132 atoms, 4 k-points, spin-polarised, cell with vacuum): 33 s on 16 vCPUs (Intel Xeon).", "Together these used 358 vCPU-hours.", "These runs were for 5 cuts of its faces together."]}}